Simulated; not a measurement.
{"formula": "Cd2Sn2SbP3", "space_group": "C2", "property": "surface energy and band edges", "of": {"face": "(2 0 -1)", "terminations": ["half a plane of P, with Sn at 0.56 Å beneath it as cut", "half a plane of P, with Cd at 0.92 Å beneath it as cut"]}, "method": {"name": "r²SCAN+rVV10 on a slab, with HSE06 for the band edges that are marked so", "program": "dft", "known_error": "In our tests on ten faces, ionisation energies were on average 0.4 eV off in HSE06 and 0.8 in r²SCAN, and up to 1.1 and 1.7 too low (MgO), and seven faces' affinities 0.3 and 0.4 eV off on average, and up to 0.9 and 1.2; the surface energy is untested."}, "notes": ["The band edges are the crystal's own, and leave out the face's states in the gap, which either side may hold.", "The cut leaves half of one plane on each side, and a face that ends in a whole plane can have very different values.", "The cut breaks 4.9 Sn–P (2.52 to 2.55 Å), 2.5 Cd–P (2.58 to 2.59 Å) and 2.5 Cd–Sb (2.78 Å) bonds per nm², for the two new faces together.", "The slab's two sides differ, so its energy and stress are their means, and any pair of numbers is in the order of the terminations.", "The slab is bare and stoichiometric. A learned potential (PET-OMat) chose its cut and starting positions, from which r²SCAN+rVV10 relaxed it, with its middle held. A reconstruction may have been missed.", "The values leave out spin–orbit coupling."], "caution": "Some of these results are doubtful; see the notes after them.", "structure": {"cell": {"a": 13.273, "b": 6.029, "c": 6.097, "beta": 116.65}, "sites": [["Cd", "4c", 0.1358, 0, 0.8632], ["Sn", "4c", 0.1286, 0.5332, 0.3909], ["Sb", "2a", 0, 0.2603, 0], ["P", "2b", 0, 0.7672, 0.5], ["P", "4c", 0.2505, 0.2739, 0.7393]], "relaxed_in": "r²SCAN+rVV10", "starting_structure": "a calculated one from the Open Quantum Materials Database", "slab": {"atoms": 64, "thickness_A": 21.6, "surface_cell": {"a": 6.03, "b": 13.41, "gamma": 90.0}}}, "values": {"mean_surface_energy_J_per_m2": 0.79, "ionisation_energy_eV": [4.86, 5.04], "electron_affinity_eV": [4.4, 4.57], "ionisation_energy_hse06_eV": [4.98, 5.21], "electron_affinity_hse06_eV": [4.17, 4.4], "filled_surface_states_above_valence_top_eV": 0.17, "mean_tensile_surface_stress_averaged_over_directions_N_per_m": 0.2, "outer_atoms_move_out_from_slab_middle_A": [{"P": -0.38}, {"P": -1.41}]}, "ground_state": {"method": "r²SCAN+rVV10", "program": "dft", "energy_above_hull_meV_per_atom": 25, "magnetic_order": "none"}, "notes_on_the_results": {"notes": ["Relaxing forms new Sb–P bonds of 2.51 Å.", "It moves P atoms by up to 1.5 Å, so the values are of a face that has rearranged, and may no longer end as it was cut.", "Another cut of this face, which the learned potential puts about as low or lower, wasn't calculated to the end or failed a check.", "The remaining notes are on the crystal's structure and ground state.", "In r²SCAN+rVV10, a gap as narrow as this crystal's is often half the real one, or less."]}, "run_times": {"this_property": ["The learned potential PET-OMat, first guess at the structure, which DFT may not use (8 atoms): 8 s on 4 vCPUs (Intel Xeon).", "The learned potential PET-OMat, screening and relaxations of candidate slabs, 3 runs (at most 128 atoms): from 57 s (1 face) to 4.2 min (15 faces) on 16 vCPUs, summing to 6.4 min.", "r²SCAN+rVV10 single point, 30 runs: from 18 s (16 atoms, 105 k-points) to 6.1 min (64 atoms, 45 k-points, cell with vacuum) on 16 vCPUs (AMD EPYC), summing to 43 min.", "r²SCAN+rVV10 single point, 8 runs: from 14 s (8 atoms, 140 k-points) to 5.7 min (48 atoms, 15 k-points, cell with vacuum) on 4 vCPUs, summing to 11 min.", "r²SCAN+rVV10 single point (48 atoms, 12 k-points, cell with vacuum): 5 s on one H100 GPU.", "r²SCAN+rVV10 relaxation in a fixed cell, 9 runs (8 k-points, cell with vacuum): from 82 s (48 atoms, 6 steps) to 3.5 min (64 atoms, 8 steps) on 16 vCPUs (AMD EPYC), summing to 19 min.", "r²SCAN+rVV10 relaxation in a fixed cell (48 atoms, 8 k-points, cell with vacuum, 12 steps): 8 s on one H100 GPU.", "r²SCAN+rVV10 single point with band energies, 5 runs (64 atoms, cell with vacuum): from 2.8 min (12 k-points, bands at 17 k-points) to 3.3 min (15 k-points, bands at 17 k-points) on 16 vCPUs (AMD EPYC), summing to 15 min.", "r²SCAN+rVV10 single point with band energies, 2 runs (8 atoms, bands at 1 k-point): 14 s (75 k-points) and 18 s (5×5×5 k-mesh) on 4 vCPUs (AMD EPYC).", "HSE06 single point with band energies (8 atoms, 75 k-points, bands at 1 k-point): 27 s on 16 vCPUs (AMD EPYC).", "HSE06 single point, 3 runs (48 atoms, 6 k-points, cell with vacuum): 63 to 70 min each on 16 vCPUs (AMD EPYC), summing to 3.4 h.", "HSE06 single point, 2 runs (48 atoms, 6 k-points, cell with vacuum): 34 to 36 min each on 32 vCPUs (AMD EPYC).", "Together these used 114 vCPU-hours and 13 s of an H100.", "These runs were for 8 cuts of its faces together."]}}